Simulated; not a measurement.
{"formula": "ZnSnF6", "space_group": "R-3", "property": "point defect", "of": {"defect": "Al on Sn's site"}, "method": {"name": "r²SCAN supercell at one k-point, searched from several starting structures in PBEsol, relaxed in VASP, given its energies by single points in our DFT code, corrected for its size, and set against HSE06's band edges", "program": "VASP 6.6.1 for the supercells' structures, with our DFT code for their energies, our DFT code for the band edges and the permittivity, and pydefect 0.10.1 for the correction", "known_error": "Twenty-four acceptors' levels were 0.26 eV from measured ones on average, and mostly too deep, and localised holes were up to 0.8 eV too deep; formation energies were 0.5 eV off for Schottky and Frenkel pairs, nearly all in halides, and a like calculation of neutral oxygen vacancies was 0.8 eV off. All those tests but the oxygen vacancies' had VASP's energies for the supercells, and not our DFT code's. The cells weren't relaxed again in our DFT code, which would usually change the energies only slightly. A capture's relaxation and emission peak are more sensitive to that."}, "notes": ["Charges from +1 to −1 were calculated, in a supercell of 64 atoms whose images lie 10.3 Å apart. There, at one mean-value k-point, away from Γ, VASP relaxed ten defect structures with PBEsol, and then, with r²SCAN, the best at each charge that the defect held. A relaxation stops, often at its first step in the second functional, once it is predicted to gain under 4 meV more in the first or 8 meV in the second, and that gain is counted. One that runs out of steps may have up to 50 meV left. The size correction (after Kumagai and Oba) uses a static permittivity of 5.7 to 6.4 by axis.", "The remaining notes are on the crystal's structure and ground state.", "The gap of a halide in r²SCAN is typically 25 to 35% too narrow, by our tests."], "caution": "Some of these results are doubtful; see the notes after them.", "values": {"host_band_gap_eV": 6.36, "stable_charges": [0, -1], "further_charges_may_be_stable": true, "transition_levels": [{"charges": "0/-1", "above_valence_band_eV": 2.53, "below_conduction_band_eV": 3.83, "kind": "hole localised at the defect"}], "formation_energy_with_fermi_level_at_valence_band_top_eV": {"0": 1.33, "-1": 3.87}, "formation_energy_with_fermi_level_in_mid_gap_eV": 0.69, "growth_for_these_energies": {"favours_the_defect": "most", "chemical_potentials_from_elements_at_0_K_eV": {"Al": -12.21, "Sn": -9.38}, "in_equilibrium_with": ["F₂ gas at 1000 K and 1 bar", "solid ZnF₂ from the Materials Project", "solid AlF₃ from the Materials Project"]}, "unpaired_electrons": {"0": 1, "-1": 0}, "capture_of_a_carrier": {"charge_before": 0, "captures": "electron", "zero_phonon_line_eV": 3.83, "relaxation_energy_eV": 2.53, "mean_phonon_energy_meV": 54, "huang_rhys_factor": 46.9, "classical_barrier_to_nonradiative_capture_eV": 0.16, "emission_peak_if_radiative_eV": 1.29, "emission_width_at_300_K_eV": 0.99}}, "structure": {"cell": {"a": 5.137, "c": 13.936}, "sites": [["Zn", "3a", 0, 0, 0], ["Sn", "3b", 0, 0, 0.5], ["F", "18f", 0.0037, 0.373, 0.2488]], "relaxed_in": "r²SCAN", "starting_structure": "a calculated one from the Materials Project"}, "ground_state": {"method": "r²SCAN", "program": "our DFT code", "energy_above_hull_meV_per_atom": 0, "magnetic_order": "none"}, "notes_on_the_results": {"notes": ["Aligned by the mean electrostatic potential, HSE06's valence-band top lies 1.34 eV below r²SCAN's, and its conduction-band bottom 0.41 eV above r²SCAN's, whose gap is 4.61 eV with the supercell's settings. These values leave out spin–orbit coupling, which hardly changes the ground state's gap. Unless it is said below, a deep level stays put while those edges move, so its depth changes by that edge's shift.", "The formation energies and levels are from single points in our DFT code with r²SCAN, at the same k-point, on the structures that VASP relaxed: the perfect cell's and the defect's at charges of +1, 0 and −1, and also as the trapped hole distorts it. The elements' energies are our DFT code's too, as the chemical potentials are. The structures, the spins, the orbitals that decide which states count and the relaxation that follows a capture are VASP's. So are r²SCAN's own gap and band edges above, and the energy by which the perfect crystal traps a carrier, which therefore compares only roughly with the energies here.", "At the level (0/−1) the hole is localised on a pair of F that were 2.58 Å apart. Its energy is taken from the orbital that it empties, in the distorted cell with that orbital filled, since r²SCAN would spread it out, and moves with the valence-band top from r²SCAN to HSE06. It isn't known whether the defect can turn positive, since no starting structure put a second hole into the first one's distortion.", "At a charge of −1, it has 6 F at 1.83 Å, where Sn had 6 F at 1.97 Å. At a charge of 0 the defect has the localised hole. It is shared by two F, which close from 2.58 to 2.02 Å and hold 50% and 46% of its orbital.", "At a charge of 0 the defect can capture an electron from the conduction-band bottom, which frees 3.83 eV. The atoms then move, by 4.3 amu^½ Å in mass-weighted distance, and give 2.53 eV to phonons, so the emission peaks at 1.29 eV. Of that relaxation, 0.62 eV is the correction for the cell's size, mostly for the ions' polarisation beyond it. The motion and its forces are only those within the cell. By the forces that set off that motion, the phonons' mean energy is 54 meV, and so the Huang–Rhys factor is 47. That makes the band 0.87 eV wide at half its height in the cold, and 0.99 eV at 300 K. The two states' parabolas cross 0.16 eV up, which is the classical barrier to capture without light. Any error in HSE06's gap passes into these energies. Stiff modes rule the phonons' mean energy, so the Huang–Rhys factor is a lower bound. The electron is taken from its band's edge, though by this method it first traps itself in this crystal, by 0.34 eV, which would lower the zero-phonon line by as much. In our tests in GaN, this method's emission peaks were 0.15 to 0.9 eV too low.", "At a charge of +1, r²SCAN's own state would be stable. It is left out, since this method can't put a further hole's energy on the same footing as the trapped first one's, so the defect may well turn positive.", "These further numbers aren't settled. A state at a charge of +1 isn't counted, since this method can't put a further, loosely held hole on the same footing as the trapped first one. If it is counted, then by r²SCAN's own states, at +1, 0 and −1, without the trapped one, (+1/0) lies 1.08 eV above the valence-band top.", "By this method a hole also traps itself in the perfect crystal, by 1.14 eV, so no more than the rest of its depth binds it to the defect.", "F₂ is taken as no richer than at 1000 K and 1 bar, and all else is at 0 K. With the Fermi level less than 2.49 eV below the conduction-band bottom its energy is below zero, so it would form until it had pushed the Fermi level back.", "Only the nearest neighbours are listed, so longer bonds may be left out. HSE06 often makes so wide a gap too narrow, by a few tenths of an eV or, in the widest, by over 2 eV, so levels may lie further from one edge or both than is given, and one just inside the true gap may be missed. The edges' error also passes into the formation energies of charged states, and of those with a shallow or localised carrier."]}, "run_times": {"this_property": ["Our DFT code, r²SCAN single point, 6 runs: from 6 s (8 atoms, 98 k-points) to 2.0 min (64 atoms, 1 k-point, spin-polarised, charged cell) on 4 vCPUs, summing to 5.2 min.", "Our DFT code, HSE06 single point (8 atoms, 4×4×4 k-mesh): 11 s on 16 vCPUs (AMD EPYC).", "Our DFT code, r²SCAN single point with band energies, 2 runs (8 atoms, 6×6×6 k-mesh): 7 s (bands at 4 k-points) and 22 s (bands at 18 k-points) on 4 vCPUs.", "Our DFT code, r²SCAN DFPT Γ-point phonons, permittivity and Born charges with their ground state (8 atoms, 98 k-points, further k-points of its own for the field's response): 11 s on 16 vCPUs (AMD EPYC).", "pydefect, finite-size charge corrections, 18 runs: 2 to 3 s each on 4 vCPUs, summing to 40 s.", "Its runs, timed or not, include those on the perfect crystal, and any on an element, but not those behind its hull of competing phases."]}}